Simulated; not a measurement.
{"property": "binding energies and charge levels of a defect pair", "host": "monoclinic HfO₂", "formula": "HfO2", "space_group": "P2_1/c", "defect": "S on a site of O next to an interstitial H", "symbol": "S_O–H_i", "method": "The defects' values and the gaps are calculated by DFT, and not measured. The main ones are the hybrid HSE06's, with PBE0's and r²SCAN's beside them where those were obtained. The program is the DFT code, a plane-wave PAW code, at 420 eV, with one mean-value k-point in each supercell. In every functional the cell is held at r²SCAN's lattice, and the host's sites and the distances between them are r²SCAN's. At each charge r²SCAN relaxed many starts in the small cell (sites, bonds made or broken, spins and random moves), and the best of those in the main cell. HSE06 then relaxed the best few at the charges that might be stable, with further starts where a carrier might settle on one atom. PBE0, whose gap is wider, relaxed HSE06's lowest states again. Charged cells have Kumagai and Oba's correction (Phys. Rev. B 89, 195205), by our own code, with the static permittivity. Band edges are the perfect crystal's in the same functional, a hybrid's from a coarse mesh plus r²SCAN's change to a fine one, and they aren't shifted to the measured gap. As a check of the size, r²SCAN's lowest structures were relaxed again in the large cell. There is no spin–orbit coupling, dispersion term or vibrational energy. Each run's spin is collinear and fixed. Open shells with no net spin were tried only on dangling bonds in a covalent crystal, or where some moments had turned over by themselves. Holes on separate anions were mostly tried only with parallel spins, so their net spin is undecided.", "known_error": "Against 60 measured levels of pairs, most of them in Si and none a deep one in an oxide, this method's HSE06 missed by 0.09 eV on average and by at most 0.42, so close levels or spins may be in the wrong order, and 14 of the 60 came out metastable or at or beyond a band's edge. Against 18 measured binding energies HSE06 missed by 0.21 eV on average and by at most 0.74, nearly always binding too strongly. Other functionals' values weren't checked against measurements. Levels in wide-gap oxides and nitrides are probably less sure, since they move with the share of exact exchange. The large cell moved about 95% of r²SCAN's levels and bindings by 0.09 eV or less, though it tends to move a layered host's further. Searching 61 defects again, with three times the random moves, found a lower state in HSE06 for 5 of them, by 0.2 to 0.5 eV, and at 7 of 183 stable charges.", "definitions": "The two parts are nearest neighbours of their kinds of site, and an interstitial lies beside its partner or on an atom beside it. A binding energy is the separate parts' energy less the pair's, so it's positive where they attract. At a fixed charge the parts share it in the cheapest way that their counted states allow, which may leave a hole (h⁺) or an electron (e⁻) to the crystal. At a given Fermi level each has its own stable charge, and electrons come and go at that level. A neutral defect is the lowest of its neutral state and its charged ones with their carriers given to the crystal, at the band's edge or self-trapped. Each charge has the lowest sites, shape and spin that were found for it, so a level may join states on unlike sites. Levels are thermodynamic. Stable charges, structures and unlabelled values are HSE06's. A level at or just beyond an edge is of a localised state, and may lie inside the real gap, above all where HSE06's is too narrow. Another functional's values are for the same charges, from its own valence band, and may lie outside its own gap. They're left out where no such state was obtained in it, or its lowest isn't counted. A state isn't counted if a carrier has over 30% of its weight spread on the far half of the atoms, so shallow, hydrogen-like levels are missing, and such a donor or acceptor shows as charged across the gap. Nor is one in which the host breaks down at an extreme charge, by joining its anions with more holes than the parts bring or by further atoms leaving their sites, though most that have a milder charge's shape do count, as do most pairs with v_O at +2. Such states weren't searched in full. A state's energy is its cell's less the perfect cell's, with its electrons exchanged at the valence band's top and no reservoir for its atoms. Its nearest atoms are in Å from its middle. An atom's moment is the spin in its share of the cell, which can be a neighbour's dangling bond's. A small v is a vacancy.", "notes_with_values_in_HSE06_unless_they_name_another_method": ["Some of these results are doubtful; see the notes after them."], "band_gap_eV": {"HSE06": 5.69, "PBE0": 6.45, "r2SCAN": 4.59}, "binding_energies": {"at_fixed_charge": [{"reaction": "S_O(+6) + H_i(+1) → S_O–H_i(+7)", "doubt": "Undecided, since in HSE06 it would move by -1.4 eV with the rearranged states that aren't counted.", "binding_eV": {"HSE06": -0.94, "PBE0": -0.93, "r2SCAN": -0.83, "r2SCAN_in_the_large_cell": -0.92}}, {"reaction": "S_O(+4) + H_i(+1) → S_O–H_i(+5)", "binding_eV": {"HSE06": -0.53, "PBE0": -0.52, "r2SCAN": -0.5, "r2SCAN_in_the_large_cell": -0.58}}, {"reaction": "S_O(+2) + H_i(+1) → S_O–H_i(+3)", "binding_eV": {"HSE06": -0.02, "PBE0": -0.02, "r2SCAN": -0.02, "r2SCAN_in_the_large_cell": -0.01}}, {"reaction": "S_O(0) + H_i(+1) → S_O–H_i(+1)", "binding_eV": {"HSE06": 0.37, "PBE0": 0.37, "r2SCAN": 0.35, "r2SCAN_in_the_large_cell": 0.37}}, {"reaction": "S_O(0) + H_i(-1) → S_O–H_i(-1)", "binding_eV": {"HSE06": 0.37, "PBE0": 0.37, "r2SCAN": 0.34, "r2SCAN_in_the_large_cell": 0.34}}], "by_fermi_level_in_HSE06": [{"fermi_level": "the host's own trapped hole's", "reaction": "S_O(+8) + H_i(+1) + 2 e⁻ → S_O–H_i(+7)", "doubt": "Undecided, since in HSE06 it would move by -0.8 eV with the rearranged states that aren't counted.", "binding_eV": {"HSE06": -1.57}}, {"fermi_level": "mid-gap", "reaction": "S_O(0) + H_i(+1) → S_O–H_i(+1)", "binding_eV": {"HSE06": 0.37}}, {"fermi_level": "the conduction band's bottom", "reaction": "S_O(-1) + H_i(-1) → S_O–H_i(-1) + e⁻", "binding_eV": {"HSE06": 0.25}}], "between_neutral_defects_in_HSE06": {"binding_eV": {"HSE06": 0.46}, "with_their_carriers_in_the_crystal": []}}, "stable_charges_in_HSE06": [7, 5, 3, 1, -1], "charge_transition_levels": [{"transition": "(+7/+5)", "above_valence_band_eV": {"HSE06": 0.81, "PBE0": 1.19, "r2SCAN": 0.05, "r2SCAN_in_the_large_cell": 0.06}, "below_conduction_band_in_HSE06_eV": 4.88}, {"transition": "(+5/+3)", "above_valence_band_eV": {"HSE06": 1.21, "PBE0": 1.59, "r2SCAN": 0.43, "r2SCAN_in_the_large_cell": 0.41}, "below_conduction_band_in_HSE06_eV": 4.48}, {"transition": "(+3/+1)", "above_valence_band_eV": {"HSE06": 1.83, "PBE0": 2.21, "r2SCAN": 1.04, "r2SCAN_in_the_large_cell": 1.04}, "below_conduction_band_in_HSE06_eV": 3.86}, {"transition": "(+1/-1)", "above_valence_band_eV": {"HSE06": 4.05, "PBE0": 4.44, "r2SCAN": 3.25, "r2SCAN_in_the_large_cell": 3.26}, "below_conduction_band_in_HSE06_eV": 1.64}], "levels_of_metastable_charges_between": [{"transition": "(+7/+6)", "above_valence_band_eV": {"HSE06": 1.39, "r2SCAN": 0.49}, "below_conduction_band_in_HSE06_eV": 4.29}, {"transition": "(+6/+5)", "above_valence_band_eV": {"HSE06": 0.22, "r2SCAN": -0.39}, "below_conduction_band_in_HSE06_eV": 5.46}, {"transition": "(+5/+4)", "above_valence_band_eV": {"HSE06": 1.92, "r2SCAN": 0.98}, "below_conduction_band_in_HSE06_eV": 3.77}, {"transition": "(+4/+3)", "above_valence_band_eV": {"HSE06": 0.5, "r2SCAN": -0.13}, "below_conduction_band_in_HSE06_eV": 5.18}, {"transition": "(+3/+2)", "above_valence_band_eV": {"HSE06": 2.31, "r2SCAN": 1.4}, "below_conduction_band_in_HSE06_eV": 3.38}, {"transition": "(+2/+1)", "above_valence_band_eV": {"HSE06": 1.35, "r2SCAN": 0.69}, "below_conduction_band_in_HSE06_eV": 4.34}, {"transition": "(+1/0)", "above_valence_band_eV": {"HSE06": 5.35, "r2SCAN": 4.45}, "below_conduction_band_in_HSE06_eV": 0.34}, {"transition": "(0/-1)", "above_valence_band_eV": {"HSE06": 2.76, "r2SCAN": 2.06}, "below_conduction_band_in_HSE06_eV": 2.93}], "parts_alone": {"S_O": {"stable_charges_in_HSE06": [8, 6, 4, 2, 0, -1], "charge_transition_levels": [{"transition": "(+8/+6)", "above_valence_band_eV": {"HSE06": 0.42, "PBE0": 0.8, "r2SCAN": -0.34, "r2SCAN_in_the_large_cell": -0.28}, "below_conduction_band_in_HSE06_eV": 5.27}, {"transition": "(+6/+4)", "above_valence_band_eV": {"HSE06": 1.02, "PBE0": 1.39, "r2SCAN": 0.22, "r2SCAN_in_the_large_cell": 0.23}, "below_conduction_band_in_HSE06_eV": 4.67}, {"transition": "(+4/+2)", "above_valence_band_eV": {"HSE06": 1.46, "PBE0": 1.84, "r2SCAN": 0.67, "r2SCAN_in_the_large_cell": 0.69}, "below_conduction_band_in_HSE06_eV": 4.22}, {"transition": "(+2/0)", "above_valence_band_eV": {"HSE06": 2.02, "PBE0": 2.41, "r2SCAN": 1.23, "r2SCAN_in_the_large_cell": 1.24}, "below_conduction_band_in_HSE06_eV": 3.66}, {"transition": "(0/-1)", "above_valence_band_eV": {"HSE06": 5.57, "PBE0": 5.98, "r2SCAN": 4.71}, "below_conduction_band_in_HSE06_eV": 0.12}], "levels_of_metastable_charges_between": [{"transition": "(+8/+7)", "above_valence_band_eV": {"HSE06": 1.33, "r2SCAN": 0.43}, "below_conduction_band_in_HSE06_eV": 4.35}, {"transition": "(+6/+5)", "above_valence_band_eV": {"HSE06": 1.72, "r2SCAN": 0.73}, "below_conduction_band_in_HSE06_eV": 3.97}, {"transition": "(+5/+4)", "above_valence_band_eV": {"HSE06": 0.32, "r2SCAN": -0.29}, "below_conduction_band_in_HSE06_eV": 5.37}, {"transition": "(+4/+3)", "above_valence_band_eV": {"HSE06": 2.04, "PBE0": 2.42, "r2SCAN": 1.09, "r2SCAN_in_the_large_cell": 1.15}, "below_conduction_band_in_HSE06_eV": 3.64}, {"transition": "(+3/+2)", "above_valence_band_eV": {"HSE06": 0.88, "PBE0": 1.25, "r2SCAN": 0.25, "r2SCAN_in_the_large_cell": 0.24}, "below_conduction_band_in_HSE06_eV": 4.8}, {"transition": "(+2/+1)", "above_valence_band_eV": {"HSE06": 2.51, "PBE0": 2.9, "r2SCAN": 1.58, "r2SCAN_in_the_large_cell": 1.61}, "below_conduction_band_in_HSE06_eV": 3.18}, {"transition": "(+1/0)", "above_valence_band_eV": {"HSE06": 1.54, "PBE0": 1.92, "r2SCAN": 0.88, "r2SCAN_in_the_large_cell": 0.87}, "below_conduction_band_in_HSE06_eV": 4.15}]}, "H_i": {"stable_charges_in_HSE06": [1, -1], "charge_transition_levels": [{"transition": "(+1/-1)", "above_valence_band_eV": {"HSE06": 4.05, "PBE0": 4.44, "r2SCAN": 3.25, "r2SCAN_in_the_large_cell": 3.24}, "below_conduction_band_in_HSE06_eV": 1.63}], "levels_of_metastable_charges_between": [{"transition": "(+1/0)", "above_valence_band_eV": {"HSE06": 5.44, "r2SCAN": 4.51}, "below_conduction_band_in_HSE06_eV": 0.25}, {"transition": "(0/-1)", "above_valence_band_eV": {"HSE06": 2.67, "r2SCAN": 1.98}, "below_conduction_band_in_HSE06_eV": 3.02}]}}, "states": [{"method": "HSE06", "charge": 7, "stable_for_fermi_levels_eV": [0.0, 0.81], "net_spin_μB": 0, "structure": "One H lies between the sites, with 1 O at 0.97 Å. One S lies between the sites, with 3 O at 1.52 to 1.55 Å and 4 Hf at 2.72 to 2.96 Å. A 3-fold site of O is empty, 2.53 Å from the H and 2.10 Å from the S. Those two atoms are 4.63 Å apart. Of the host's other atoms, these have drawn apart: O–Hf from 2.16 to 3.05 Å.", "energy_eV": {"HSE06": -359.316}, "of_which_Kumagai_Oba_correction_eV": 4.752, "nearest_atoms": ["H -0.04 1.57 1.80", "S 0.09 -1.46 -1.70", "O -0.45 0.82 2.26", "O -0.29 -1.68 -3.15", "O -0.56 -2.68 -1.02", "O 1.58 -1.87 -1.79", "O -1.05 3.25 1.52", "O 1.84 0.23 0.60", "Hf 1.27 1.58 -0.96", "Hf 0.76 -0.97 1.91", "O 1.29 2.92 3.22", "O -1.03 -1.71 1.36", "O 0.44 0.69 -2.68", "Hf -2.19 -1.19 -0.25", "Hf -2.39 1.87 2.28", "O 1.83 2.83 0.61", "O -0.59 2.31 -1.02", "Hf 0.27 1.44 4.45", "O 1.78 0.25 3.39", "Hf 1.81 -0.54 -3.64", "O -1.50 2.44 4.10", "Hf 0.62 4.36 1.78", "O -2.42 0.22 -1.75", "Hf -1.48 -3.60 -3.01", "Hf 1.23 -4.00 -0.69"], "next_state_found": {"method": "HSE06", "higher_by_eV": {"HSE06": 0.44}, "net_spin_μB": 0, "structure": "One S lies between the sites, with 3 O at 1.52 to 1.55 Å and 4 Hf at 2.73 to 2.97 Å. One H lies between the sites, with 1 O at 0.97 Å. A 3-fold site of O is empty, 2.09 Å from the S and 1.98 Å from the H. Those two atoms are 3.39 Å apart. Of the host's other atoms, these have drawn apart: O–Hf from 2.16 to 3.10 Å."}}, {"method": "HSE06", "charge": 6, "stable_for_fermi_levels_eV": null, "net_spin_μB": 1, "structure": "One H lies between the sites, with 1 O at 0.97 Å. One S lies between the sites, with 3 O at 1.56 to 1.80 Å and 5 Hf at 2.56 to 3.24 Å. A 3-fold site of O is empty, 2.57 Å from the H and 1.93 Å from the S. Those two atoms are 4.48 Å apart. Its largest moments, in μB, are 0.51 on S, 0.11 on O and 0.10 on O.", "energy_eV": {"HSE06": -357.921}, "of_which_Kumagai_Oba_correction_eV": 3.607}, {"method": "HSE06", "charge": 5, "stable_for_fermi_levels_eV": [0.81, 1.21], "net_spin_μB": 0, "structure": "One H lies between the sites, with 1 O at 0.97 Å. One S lies between the sites, with 2 O at 1.62 to 1.65 Å and 5 Hf at 2.50 to 3.14 Å. A 3-fold site of O is empty, 2.58 Å from the H and 1.86 Å from the S. Those two atoms are 4.43 Å apart.", "energy_eV": {"HSE06": -357.699}, "of_which_Kumagai_Oba_correction_eV": 2.563, "nearest_atoms": ["H 0.03 1.51 1.78", "S -0.03 -1.28 -1.65", "O -0.38 0.74 2.21", "O -0.19 -1.75 -3.19", "O -0.46 -2.75 -1.05", "O -1.00 3.18 1.49", "O 1.95 0.19 0.64", "O 0.42 0.60 -2.70", "Hf 1.31 1.47 -0.97", "Hf 0.82 -1.06 1.85", "O 1.35 2.83 3.16", "O -0.99 -1.77 1.34", "Hf -2.14 -1.26 -0.33", "Hf -2.33 1.76 2.23", "O 1.85 2.76 0.57", "O -0.57 2.20 -1.02", "O 2.33 -2.39 -2.07", "Hf 1.83 -0.83 -3.49", "Hf 0.32 1.34 4.42", "O 1.82 0.15 3.37", "O -1.43 2.35 4.06", "Hf 0.68 4.29 1.75", "O -2.49 0.18 -1.80", "O 1.78 -2.45 0.57", "Hf 2.95 1.74 2.22"], "next_state_found": {"method": "HSE06", "higher_by_eV": {"HSE06": 0.39}, "net_spin_μB": 0, "structure": "One S lies between the sites, with 2 O at 1.57 to 1.58 Å and 4 Hf at 2.43 to 3.09 Å. One H lies between the sites, with 1 O at 0.98 Å. Those two atoms are 3.29 Å apart. Of the host's other atoms, these have drawn apart: Hf–O from 2.14 to 3.03 Å."}}, {"method": "HSE06", "charge": 4, "stable_for_fermi_levels_eV": null, "net_spin_μB": 1, "structure": "One H lies between the sites, with 1 O at 0.97 Å. One S lies between the sites, with 2 O at 1.78 to 1.84 Å and 3 Hf at 2.48 to 2.79 Å. A 3-fold site of O is empty, 2.62 Å from the H and 1.52 Å from the S. Those two atoms are 4.11 Å apart. Its largest moments, in μB, are 0.46 on S, 0.18 on O and 0.16 on O.", "energy_eV": {"HSE06": -355.782}, "of_which_Kumagai_Oba_correction_eV": 1.764}, {"method": "HSE06", "charge": 3, "stable_for_fermi_levels_eV": [1.21, 1.83], "net_spin_μB": 0, "structure": "One S lies between the sites, with 1 O at 1.68 Å and 3 Hf at 2.50 to 2.68 Å. One H lies between the sites, with 1 O at 0.97 Å. A 3-fold site of O is empty, 1.26 Å from the S and 3.81 Å from the H. Those two atoms are 3.54 Å apart.", "energy_eV": {"HSE06": -355.277}, "of_which_Kumagai_Oba_correction_eV": 1.074, "nearest_atoms": ["S -0.47 0.93 0.67", "H 0.76 -2.29 -0.17", "O 0.45 -1.50 0.30", "O -0.54 2.03 1.93", "O -0.28 -3.80 -0.50", "O 2.10 -3.44 1.20", "Hf -1.07 0.65 -2.50", "Hf -1.61 3.10 0.20", "Hf 1.78 0.29 -0.25", "O 2.49 -3.34 -1.41", "O -2.43 1.87 -1.40", "Hf -1.59 -2.37 0.22", "O 0.70 -0.26 -1.97", "Hf 1.02 -1.93 2.43", "Hf -1.98 0.60 2.87", "O 0.12 2.20 -3.03", "Hf 1.45 -4.93 -0.23", "O 0.25 3.89 0.45", "O -3.03 1.79 1.24", "O -0.74 -2.95 2.07", "O -0.20 -0.44 3.10", "O 2.18 1.78 1.17", "O 2.59 -0.77 1.41", "O -2.05 -0.81 -1.15", "O -2.63 -0.85 1.44", "O 3.11 -0.89 -1.24"], "next_state_found": {"method": "HSE06", "higher_by_eV": {"HSE06": 0.24}, "net_spin_μB": 0, "structure": "One S lies between the sites, with 1 O at 1.69 Å and 3 Hf at 2.49 to 2.59 Å. One H lies between the sites, with 1 O at 0.97 Å. A 3-fold site of O is empty, 1.36 Å from the S and 2.67 Å from the H. Those two atoms are 3.94 Å apart."}}, {"method": "HSE06", "charge": 2, "stable_for_fermi_levels_eV": null, "net_spin_μB": 1, "structure": "One S lies between the sites, with 8 O at 2.35 to 2.96 Å and 4 Hf at 2.44 to 2.88 Å. One H lies between the sites, with 1 O at 0.97 Å. A 3-fold site of O is empty, 1.01 Å from the S and 3.88 Å from the H. Those two atoms are 3.52 Å apart. Its largest moments, in μB, are 0.53 on S and 0.30 on O.", "energy_eV": {"HSE06": -352.969}, "of_which_Kumagai_Oba_correction_eV": 0.528}, {"method": "HSE06", "charge": 1, "stable_for_fermi_levels_eV": [1.83, 4.05], "net_spin_μB": 0, "structure": "One S lies 0.78 Å from a 3-fold site of O, with 4 Hf at 2.38 to 3.01 Å and 8 O at 2.67 to 3.03 Å. One H lies between the sites, with 1 O at 0.97 Å. Those two atoms are 3.55 Å apart.", "energy_eV": {"HSE06": -351.618}, "of_which_Kumagai_Oba_correction_eV": 0.178, "nearest_atoms": ["S -0.68 1.64 0.12", "H 0.68 -1.64 -0.12", "O 0.35 -0.82 0.30", "O -0.44 -3.11 -0.45", "O 1.96 -2.73 1.23", "O 2.35 -2.63 -1.38", "Hf 1.59 1.01 -0.22", "Hf -1.73 3.79 0.34", "Hf -1.72 -1.62 0.23", "Hf -1.17 1.38 -2.39", "Hf 0.88 -1.19 2.46", "Hf 1.30 -4.22 -0.19", "O -2.71 2.60 -1.39", "O -1.02 3.20 2.36", "O -0.88 -2.18 2.12", "O -2.31 -0.19 -1.22", "O 2.44 -0.04 1.43", "O 0.64 0.41 -2.10", "Hf 3.57 -1.63 0.25", "O 2.97 -0.17 -1.22", "O -3.25 2.53 1.25", "O -2.71 -0.06 1.43", "Hf 1.74 -1.15 -2.84"], "next_state_found": {"method": "HSE06", "higher_by_eV": {"HSE06": 0.42}, "net_spin_μB": 0, "structure": "One H lies between the sites, with 1 O at 0.97 Å. One S lies 0.66 Å from a 3-fold site of O, with 3 Hf at 2.37 to 2.52 Å and 8 O at 2.68 to 3.03 Å. Those two atoms are 3.47 Å apart."}}, {"method": "HSE06", "charge": 0, "stable_for_fermi_levels_eV": null, "net_spin_μB": 1, "structure": "One S lies 0.76 Å from a 3-fold site of O, with 1 H at 1.85 Å, 3 Hf at 2.39 to 2.58 Å and 8 O at 2.60 to 3.01 Å. One H lies between the sites, with 1 S at 1.85 Å, 2 Hf at 1.98 to 2.36 Å and 2 O at 2.20 to 2.31 Å. Those two atoms are 1.85 Å apart. Its largest moments, in μB, are 0.37 on H, 0.31 on S and 0.10 on Hf.", "energy_eV": {"HSE06": -346.27}, "of_which_Kumagai_Oba_correction_eV": 0}, {"method": "HSE06", "charge": -1, "stable_for_fermi_levels_eV": [4.05, 5.69], "net_spin_μB": 0, "structure": "One S lies 0.99 Å from a 3-fold site of O, with 4 Hf at 2.38 to 2.77 Å, 1 H at 2.47 Å and 7 O at 2.62 to 2.91 Å. One H lies between the sites, with 2 Hf at 1.92 to 2.05 Å and 2 O at 2.17 to 2.29 Å. Those two atoms are 2.47 Å apart.", "energy_eV": {"HSE06": -343.514}, "of_which_Kumagai_Oba_correction_eV": -0.001, "nearest_atoms": ["S 0.00 -0.90 0.85", "H 0.00 0.90 -0.85", "Hf -0.91 1.30 0.79", "Hf -0.38 -0.92 -1.73", "O 0.94 0.31 -2.72", "O -2.14 0.09 -0.84", "O -1.58 2.70 -0.63", "Hf 2.28 -1.54 0.40", "O 0.89 2.22 1.10", "O 1.14 -3.25 0.98", "O 1.32 3.06 -1.53", "O -0.26 0.77 2.95", "O -1.54 -2.63 -0.66", "Hf -1.22 -0.98 3.34", "O -1.98 -2.52 2.00", "O -2.50 0.08 1.80", "O 1.35 -2.05 -1.46", "Hf 2.49 1.56 -2.28"], "next_state_found": {"method": "HSE06", "higher_by_eV": {"HSE06": 0.14}, "net_spin_μB": 0, "structure": "One H lies between the sites, with 3 Hf at 1.98 to 2.35 Å and 3 O at 2.21 to 2.35 Å. One S lies between the sites, with 4 Hf at 2.37 to 2.69 Å, 1 H at 2.47 Å and 7 O at 2.58 to 2.96 Å. A 3-fold site of O is empty, 1.54 Å from the H and 1.05 Å from the S. Those two atoms are 2.47 Å apart."}}], "search": {"charges_tried": [-5, -4, -3, -2, -1, 0, 1, 2, 3, 4, 5, 6, 7, 8], "r2SCAN_relaxations_in_the_small_cell": 915, "r2SCAN_relaxations_in_the_main_cell": 131, "HSE06_relaxations": 61}, "host_crystal": {"lattice": "relaxed in r²SCAN", "primitive_cell_Å": ["5.1140 0.0000 -0.0063", "0.0000 5.1815 0.0000", "-0.8642 0.0000 5.2243"], "atoms_Å": ["Hf 0.8923 0.2168 1.5230", "Hf 3.3574 4.9648 3.6950", "Hf 3.7896 2.8075 1.0828", "Hf 0.4602 2.3740 4.1351", "O -0.1845 3.8465 2.7241", "O 4.4343 1.3350 2.4938", "O 4.0022 1.2557 5.1060", "O 0.2476 3.9258 0.1120", "O 1.6318 0.8613 3.4243", "O 2.6180 4.3202 1.7937", "O 2.1859 3.4521 4.4058", "O 2.0639 1.7294 0.8121"], "static_permittivity_in_r2SCAN_xx_yy_zz": [19.8, 18.3, 15.0], "supercells": {"small": {"atoms": 96, "nearest_image_Å": 10.6}, "main": {"atoms": 144, "nearest_image_Å": 12.4, "matrix": [[-1, 2, -1], [1, 2, 1], [2, -1, -1]], "k_point": [0.23, -0.23, -0.208]}, "large": {"atoms": 288, "nearest_image_Å": 15.9}}}, "notes_on_the_results": {"notes_with_values_in_HSE06_unless_they_name_another_method": ["S_O–H_i(+7) was, in r²SCAN, 0.28 eV lower with its parts further apart, which isn't counted.", "S_O–H_i(+7) has a charge correction of 4.8 eV, so its energy is less sure.", "S_O–H_i(+7) fits a point charge poorly, so its correction may be off by 0.4 eV, by a rough estimate.", "S_O–H_i(+5) has a charge correction of 2.6 eV, so its energy is less sure.", "S_O–H_i(+5) fits a point charge poorly, so its correction may be off by 0.2 eV, by a rough estimate.", "As the cell gives it, S_O–H_i would also take the charge -2 within 0.3 eV of the conduction band. That isn't counted, as those electrons may be the host's own, and so may those of any level as near to that band.", "S_O(+8) moves, in r²SCAN, by -0.21 eV in the large cell, so its energy isn't converged with the size.", "S_O(+8) has a charge correction of 6.5 eV, so its energy is less sure.", "S_O(+8) fits a point charge poorly, so its correction may be off by 0.3 eV, by a rough estimate.", "S_O(+6) has more of the host's atoms off their sites than at 0, so its further carriers may be held by the rearranged host as much as by the defect.", "S_O(+6) has a charge correction of 3.7 eV, so its energy is less sure.", "S_O(+6) fits a point charge poorly, so its correction may be off by 0.2 eV, by a rough estimate.", "S_O(+6) has a state in which atoms of the host have joined or left their sites, which isn't counted, whether the host or a guest holds the further holes. It would lie under the less positive charges for a Fermi level below 1.60 eV. The state that is given lies 1.44 eV above it.", "The search of S_O–H_i went no further than +8, its own limit, though its parts alone reach +9 in all, so near the valence band a level may be missing and the binding too weak.", "In HSE06 the host traps a hole by itself, 0.10 eV from the band's edge, so a further one that a defect holds no more than 0.05 eV deeper isn't counted."]}, "run_times": ["search of many r²SCAN relaxations, four at a time, in the small cell, 17 runs (96 to 97 atoms): 2,367 to 6,399 s each on 16 vCPUs (AMD EPYC, Intel Xeon).", "r²SCAN relaxation, in the main cell, 132 runs: 79 to 609 s each on 8 vCPUs (AMD EPYC, Intel Xeon).", "HSE06 band edges, in the primitive cell (12 atoms): 17 s on 32 vCPUs (AMD EPYC).", "r²SCAN band edges, in the primitive cell, 2 runs (12 atoms): 8 to 42 s each on 32 vCPUs (AMD EPYC).", "HSE06 relaxation, in the main cell, 62 runs: 7 to 38 s each on one H100.", "r²SCAN relaxation, in the large cell: 94 s on 32 vCPUs (AMD EPYC).", "r²SCAN relaxation, in the large cell, 7 runs: 7 to 14 s each on one H100.", "PBE0 relaxation, in the main cell, 8 runs: 6 to 11 s each on one H100.", "PBE0 band edges, in the primitive cell (12 atoms): 15 s on 32 vCPUs (AMD EPYC)."]}